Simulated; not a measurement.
{"formula": "CaIrSn3", "space_group": "I4mm", "property": "Mössbauer parameters", "of": {"nucleus": "193Ir"}, "method": {"name": "r²SCAN", "program": "dft", "known_error": "These runs use's own PAW data, which differ from the ground state's."}, "notes": ["Spin–orbit coupling is left out, which can move the gradients at and beside Ir and Sn. In our tests it moved some heavy elements' by next to nothing, and Bi's in Bi₂Se₃ by over half."], "values": {"sites": {"Ir": {"isomer_shift_mm_per_s": -0.27, "quadrupole_splitting_mm_per_s": -0.03}}}, "structure": {"cell": {"a": 4.769, "c": 11.053}, "sites": [["Ca", "2a", 0, 0, 0], ["Ir", "2a", 0, 0, 0.3478], ["Sn", "2a", 0, 0, 0.5759], ["Sn", "4b", 0, 0.5, 0.2497]], "relaxed_in": "r²SCAN", "starting_structure": "a calculated one from the Alexandria database"}, "ground_state": {"method": "r²SCAN", "program": "dft", "energy_above_hull_meV_per_atom": 94, "magnetic_order": "none"}, "notes_on_the_results": {"notes": ["The parameters are for atoms at rest. Velocities are for the γ ray of 73 keV. The splitting has the sign of eQVzz, for the ground level's tabulated quadrupole moment Q of +751 mb (Stone, IAEA, INDC(NDS)-0833, 2021).", "At Ir, a coarser mesh of k-points changes the quadrupole splitting by 0.01 mm/s.", "So its gradient, in 10²¹ V/m², isn't given as a value: Vzz = −0.179 along c (towards a neighbouring Sn) and η = 0.", "By Löwdin's projections in the DFT code, Ir's d orbitals hold 8.27 electrons, and dxy + dx²−y² − (dxz + dyz)/2 − dz² is −0.06, with z along the axis of Vzz. These counts move charge from anions to cations, so they compare only between sites with like neighbours, and to about 0.03 electron. A positive imbalance makes Vzz more positive, but uneven p orbitals, which aren't counted, often outweigh it.", "The isomer shift is against Ir metal, from the density at the nucleus by a straight line that is fitted to the measured shifts of 7 sites. So few sites make the known error itself unsure, and five of them are complex ions, which we calculated in salts of our own choice."]}, "run_times": {"this_property": ["r²SCAN single point with electric field gradients (5 atoms, 3,200 k-points): 89 s on 4 vCPUs (Intel Xeon).", "r²SCAN single point with electric field gradients on a coarser k-mesh as a check (5 atoms, 1,600 k-points): 46 s on 4 vCPUs (Intel Xeon).", "r²SCAN single point (5 atoms, 864 k-points): 29 s on 4 vCPUs (Intel Xeon).", "Together these used 11 vCPU-minutes."]}}